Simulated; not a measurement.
{"formula": "ScPO4", "space_group": "I4_1/amd", "property": "point defect", "of": {"defect": "interstitial Li"}, "method": {"name": "r²SCAN supercell at one k-point, searched from several starting structures in PBEsol, corrected for its size, and set against HSE06's band edges", "program": "VASP 6.6.1, with our DFT code for the band edges and the permittivity, and pydefect 0.10.1 for the correction"}, "notes": ["Charges from +1 to −1 were calculated, in a supercell of 96 atoms whose images lie 11.0 Å apart. There, at one mean-value k-point, away from Γ, VASP relaxed six defect structures with PBEsol, and then, with r²SCAN, the best at each charge that the defect held. A relaxation stops, often at its first step in the second functional, once it is predicted to gain under 4 meV more in the first or 8 meV in the second, and that gain is counted. One that runs out of steps may have up to 50 meV left. The size correction (after Kumagai and Oba) uses a static permittivity of 10.2 to 12.7 by axis.", "Only its likeliest places were calculated, so a lower one may have been missed. Only the nearest neighbours are listed, so longer bonds may be left out. HSE06 often makes so wide a gap too narrow, by a few tenths of an eV or, in the widest, by over 2 eV, so levels may lie further from one edge or both than is given, and one just inside the true gap may be missed. The edges' error also passes into the formation energies of charged states, and of those with a shallow or localised carrier.", "The remaining notes are on the crystal's structure and ground state.", "The gap in r²SCAN is typically 20 to 30% too narrow, by our tests."], "structure": {"origin_choice": 2, "cell": {"a": 6.591, "c": 5.793}, "sites": [["Sc", "4a", 0, 0.75, 0.125], ["P", "4b", 0, 0.25, 0.375], ["O", "16h", 0, 0.0698, 0.2065]], "relaxed_in": "r²SCAN", "starting_structure": "a measured one from the Crystallography Open Database"}, "values": {"host_band_gap_eV": 6.7, "stable_charges": [1, 0], "further_charges_may_be_stable": true, "transition_levels": [{"charges": "+1/0", "above_valence_band_eV": 5.44, "below_conduction_band_eV": 1.26, "kind": "electron localised at the defect"}], "formation_energy_with_fermi_level_at_valence_band_top_eV": {"+1": -2.71, "0": 2.73}, "formation_energy_with_fermi_level_in_mid_gap_eV": 0.64, "growth_for_these_energies": {"favours_the_defect": "most", "chemical_potentials_from_elements_at_0_K_eV": {"Li": -1.92}, "in_equilibrium_with": ["elemental P", "solid Sc₂O₃ from the Materials Project", "solid Li₃PO₄ from the Materials Project"]}, "unpaired_electrons": {"+1": 0, "0": 1}, "capture_of_a_carrier": {"charge_before": 0, "captures": "hole", "zero_phonon_line_eV": 5.44, "relaxation_energy_eV": 0.87, "mean_phonon_energy_meV": 96, "huang_rhys_factor": 9.1, "classical_barrier_to_nonradiative_capture_eV": 5.97, "emission_peak_if_radiative_eV": 4.57, "emission_width_at_300_K_eV": 0.7}}, "ground_state": {"method": "r²SCAN", "program": "our DFT code", "energy_above_hull_meV_per_atom": 0, "magnetic_order": "none"}, "notes_on_the_results": {"notes": ["Aligned by the mean electrostatic potential, HSE06's valence-band top lies 0.81 eV below r²SCAN's, and its conduction-band bottom 0.65 eV above r²SCAN's, whose gap is 5.24 eV with the supercell's settings. Unless it is said below, a deep level stays put while those edges move, so its depth changes by that edge's shift.", "At the level (+1/0) the electron is localised on a single Sc (one with 8 O neighbours). Its energy is taken from the orbital that it fills, in the distorted cell with that orbital empty, since r²SCAN would spread it out, and moves with the conduction-band bottom from r²SCAN to HSE06. It isn't known whether the defect can turn negative, since no starting structure put a second electron into the first one's distortion.", "At a charge of +1, it has 5 O at 1.83 to 2.14 Å. At a charge of 0 the defect has the localised electron. 91% of its orbital is on one Sc. The Sc's 8 bonds to O, of 2.07 to 2.33 Å, lengthen by between 0.04 and 0.08 Å.", "From its element at 0 K, whatever else that would form, it costs 1.92 eV less.", "At a charge of 0 the defect can capture a hole from the valence-band top, which frees 5.44 eV. The atoms then move, by 1.3 amu^½ Å in mass-weighted distance, and give 0.87 eV to phonons, so the emission peaks at 4.57 eV. Of that relaxation, 0.36 eV is the correction for the cell's size, mostly for the ions' polarisation beyond it. The motion and its forces are only those within the cell. By the forces that set off that motion, the phonons' mean energy is 96 meV, and so the Huang–Rhys factor is 9.1. That makes the band 0.68 eV wide at half its height in the cold, and 0.70 eV at 300 K. The two states' parabolas cross 6.0 eV up, which is the classical barrier to capture without light. Any error in HSE06's gap passes into these energies. Stiff modes rule the phonons' mean energy, so the Huang–Rhys factor is a lower bound. The hole is taken from its band's edge, though by this method it first traps itself in this crystal, by 0.40 eV, which would lower the zero-phonon line by as much. In our tests in GaN, this method's emission peaks were 0.15 to 0.9 eV too low.", "By this method an electron also traps itself in the perfect crystal, by 0.70 eV, so no more than the rest of its depth binds it to the defect.", "O₂ is taken as no richer than at 1000 K and 1 bar, and all else is at 0 K. With the Fermi level less than 2.71 eV above the valence-band top its energy is below zero, so it would form until it had pushed the Fermi level back."], "on_the_method": {"known_error": "This sort of defect wasn't checked systematically, but donors' levels deeper than 0.1 eV were 0.4 eV from measured ones on average, and anion vacancies' 0.6 eV; formation energies were 0.5 eV off for Schottky and Frenkel pairs, nearly all in halides, and a like calculation of neutral oxygen vacancies was 0.8 eV off."}}, "run_times": {"this_property": ["Our DFT code, r²SCAN single point (12 atoms, 72 k-points): 6 s on 4 vCPUs (Intel Xeon Platinum 8375C).", "Our DFT code, HSE06 single point with band energies (12 atoms, 45 k-points, bands at 3 k-points): 20 s on 16 vCPUs (AMD EPYC).", "Our DFT code, r²SCAN single point with band energies (12 atoms, 192 k-points, bands at 4 k-points): 6 s on 4 vCPUs (AMD EPYC).", "Our DFT code, r²SCAN DFPT Γ-point phonons, permittivity and Born charges with their ground state (12 atoms, 72 k-points, further k-points of its own for the field's response): 12 s on 16 vCPUs (Intel Xeon).", "pydefect, finite-size charge corrections, 14 runs: 3 to 5 s each on 4 vCPUs (AMD EPYC), summing to 48 s.", "Its runs, timed or not, include those on the perfect crystal, and any on an element, but not those behind its hull of competing phases."]}}